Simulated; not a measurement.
{"formula": "Pd3Sn2", "space_group": "Ibam", "property": "Mössbauer parameters", "of": {"nucleus": "119Sn"}, "method": {"name": "r²SCAN", "program": "dft", "known_error": "In our tests its isomer shifts missed 27 measured ones by 0.12 mm/s on average, and its splittings were typically a quarter off, and too large for tin(II)."}, "notes": ["The parameters are for atoms at rest. Velocities are for the γ ray of 23.87 keV. The splitting has the sign of eQVzz, for the excited level's tabulated quadrupole moment Q of −132 mb (Stone, IAEA, INDC(NDS)-0833, 2021).", "The isomer shift is against CaSnO₃ or SnO₂, from the density at the nucleus by a straight line that is fitted to the measured shifts of 27 sites. How well it ranks similar crystals hasn't been tested.", "Spin–orbit coupling is left out, which can move the gradients at and beside Sn. In our tests it moved some heavy elements' by next to nothing, and Bi's in Bi₂Se₃ by over half."], "caution": "The crystal's structure or ground state is in some doubt; see the notes after the results.", "structure": {"cell": {"a": 6.612, "b": 10.728, "c": 5.286}, "sites": [["Pd", "4a", 0, 0, 0.25], ["Pd", "8j", 0.1444, 0.4027, 0], ["Sn", "8j", 0.2524, 0.1609, 0]], "relaxed_in": "r²SCAN", "starting_structure": "a calculated one from the Alexandria database"}, "values": {"sites": {"Sn": {"isomer_shift_mm_per_s": 1.97, "quadrupole_splitting_mm_per_s": 0.86, "Vzz_1e21_V_per_m2": -9.99, "asymmetry": 0.47, "Vzz_axis": "towards a neighbouring Pd"}}}, "ground_state": {"method": "r²SCAN", "program": "dft", "energy_above_hull_meV_per_atom": 95, "magnetic_order": "none"}, "notes_on_the_results": {"notes": ["By Löwdin's projections, Sn's valence shell holds 1.47 s and 2.51 p electrons, of which the p orbital along the axis of Vzz holds 0.92 electrons, and the two across it 0.80 each on average. These counts move charge from anions to cations, so they compare only between sites with like neighbours, and to about 0.03 electron. In our tests an imbalance of under 0.2 electron followed the gradient poorly. In a few test crystals an s electron was worth about +3.6 mm/s of shift, and a p electron −0.4.", "The remaining notes are on the crystal's structure and ground state.", "Another structure of this formula, one built by analogy with a form of Ni₃Sn₂, in space group Pnma, lies 80 meV per atom below the crystal."]}, "run_times": {"this_property": ["r²SCAN single point with electric field gradients, 2 runs (10 atoms): 14 s (960 k-points) and 45 s (2,048 k-points) on 16 vCPUs (Intel Xeon).", "r²SCAN single point (10 atoms, 576 k-points): 93 s on 4 vCPUs (Intel Xeon).", "Together these used 22 vCPU-minutes."]}}